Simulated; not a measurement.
{"step": "CH3C(CH2)C(CH2)CH2* → CH3C(CH)C(CH2)CH2* + H*", "face": "RuAl(100)", "about": "Part of a network of reactions for the thermal atomic layer deposition of RuAl on itself. The slab was cut from the crystal at rev-vdW-DF2's lattice (a = 2.993 Å), and is 8.8 Å thick, with its lowest 57% of atoms held and Al outermost. In rev-vdW-DF2 it had the lowest surface energy of 8 endings of 5 low-index faces that aren't polar, each in its smallest cell, at chemical potentials midway between those of the film's equilibria with its two neighbouring solids. In rev-vdW-DF2's tests of this slab with Cl, CO and an adatom, a finer k-mesh than the energies' moved an energy of adsorption by up to 0.02 eV (0.9%), a wider cell (where the site was the same) by 0.02 eV (0.9%), and more held layers by 0.02 eV (1.2%), where the percentages are of those energies' mean size.", "method": "Plane-wave PAW DFT in our DFT code. rev-vdW-DF2 made the structures and vibrations, from starts that learned potentials proposed, and r²SCAN+rVV10, optB88-vdW and RPBE are single points on those structures. optB88-vdW is close kin to rev-vdW-DF2, so their agreement shows little, and RPBE has no dispersion, so it binds large fragments too weakly. A star marks what is adsorbed. Each fragment is alone in its cell on a clean face, where a film that grows is crowded and rough. Energies are electronic, with no zero-point energy unless they say so. The slab is Al48Ru36, with its lowest 48 atoms held, in a cell of 1.07 nm² by 27.5 Å, with a dipole correction. Its k-mesh is 2×2 shifted for structures and 3×3 for energies, which are extrapolated from a Gaussian smearing of 0.2 eV. Each energy had a search for lower electronic states. rev-vdW-DF2's also tested for a magnet, and the other methods have spin only where it found one. Wavenumbers are with the slab held still, so by the reduced mass the stretch of a bond to one of its atoms is too low, by up to about half where that atom is much the lighter. Reactants and products are each at their lowest found, and apart, from runs that aren't among those timed here. Atoms count as bonded within 1.22 times the sum of their covalent radii plus 0.1 Å, and hollows of different stacking aren't told apart.", "search": "The learned potential PET-MAD began 18 scans and 40 guesses with the bonds half made, and refined the lowest, which it also tried at 24 other places. Another learned potential climbed from 32 copies of the lowest tops. DFT tried 2 of the lowest paths, and a lower one may exist. Moves between sites and conformers are taken to be faster than the step. One calculator jumped between all these structures, which is the likely cause of any warning on its trajectory's energy.", "known_errors": ["Against 15 barriers of small molecules on Ru, Rh, Ir and NiAl, derived from measurements (three are those of functionals that match molecular beams, one of them RPBE), the mean absolute error was 0.41 eV (46% of the mean size) in rev-vdW-DF2, 0.50 (55%) in r²SCAN+rVV10, 0.35 (39%) in optB88-vdW and 0.16 (18%) in RPBE. On average rev-vdW-DF2 put the 7 from the gas 0.56 eV (77%) too low, the 5 splittings on the surface 0.29 eV (31%) too low and the 3 recombinations 0.28 eV (22%) too high. In rev-vdW-DF2, 29 differences between them of over 0.2 eV (0.87 on average) were 58% off, and 86% had the right sign. So rev-vdW-DF2 missed our pass mark (0.2 eV and 25%, with differences under 50% off and 85% right in sign). RPBE met it. Trends between faces are barely tested. No measured case had a halogen, a precursor or a large ligand, or was on Mo or a silicide.", "A random 162 steps were searched again on PET-MAD alone, about three times as hard and from another seed. In rev-vdW-DF2 its top was over 0.1 eV lower (about 14% of a typical barrier) in 24, and that much higher in 11. Only 10 of the lower ones were converged saddles that lead to the products, and those were at most 0.5 eV lower.", "As a test of the program alone, VASP made r²SCAN+rVV10 single points on the same structures for 1099 steps of smaller fragments without spin. Its barriers differed from our DFT code's by a mean 0.004 eV (0.6% of their mean size), and by at most 0.03."], "outcome": "The top is a saddle that was converged on DFT's forces, with a negative curvature along its mode. DFT relaxations from its two sides gave the structures before and after it. Those could stop at 0.05 eV/Å, so either may be a shelf and no true minimum.", "top_above_the_reactants_eV": {"rev-vdW-DF2": 1.29, "r²SCAN+rVV10": 1.22, "optB88-vdW": 1.38, "RPBE": 1.39, "range": "0.17 eV, 13% of their mean size (0.16 eV without RPBE)"}, "reaction_energy_eV": {"rev-vdW-DF2": 0.57, "r²SCAN+rVV10": 0.64, "optB88-vdW": 0.49, "RPBE": 0.38, "range": "0.26 eV, 50% of their mean size (0.15 eV without RPBE)", "signs": "agree"}, "rates": {"about": "By transition-state theory, at kT/h over the highest in free energy of the top and the two sides, with no tunnelling, diffusion or count of equivalent paths. Where two fragments meet, a constant is per site, and is to be multiplied by both coverages. The adsorbate's atoms vibrate harmonically on a rigid slab, with imaginary modes and those under 50 cm⁻¹ raised to that, which understates the entropy of what is loosely bound.", "°C": [200, 300, 400], "forward": {"rev-vdW-DF2_zero_point_change_to_the_top_eV": -0.18, "rev-vdW-DF2_prefactor_over_the_top_at_300_°C_per_s": "1.2e+13", "log10_rate_constant_per_s": {"rev-vdW-DF2": [1.2, 3.4, 4.9], "r²SCAN+rVV10": [1.9, 3.9, 5.4], "optB88-vdW": [0.3, 2.6, 4.2], "RPBE": [0.2, 2.5, 4.1], "range": [1.7, 1.4, 1.3], "range_without_RPBE": [1.6, 1.3, 1.2]}}, "backward": {"rev-vdW-DF2_zero_point_change_to_the_top_eV": -0.06, "rev-vdW-DF2_prefactor_over_the_top_at_300_°C_per_s": "1.6e+12", "log10_rate_constant_per_s": {"rev-vdW-DF2": [5.2, 6.5, 7.3], "r²SCAN+rVV10": [6.6, 7.6, 8.3], "optB88-vdW": [3.5, 5.0, 6.1], "RPBE": [2.1, 3.9, 5.1], "range": [4.5, 3.7, 3.2], "range_without_RPBE": [3.1, 2.6, 2.2]}}}, "in_rev-vdW-DF2": {"apart": {"CH3C(CH2)C(CH2)CH2*": "C to 1 Al (×4)", "CH3C(CH)C(CH2)CH2*": "C to 1 Al (×3)", "H*": "H to 1 Al"}, "along_the_path": {"before": {"eV_against_the_top_on_the_structures_mesh": -1.25, "parting_C9–H11_Å": 1.1, "bonded": "C to 1 Al (×4)"}, "top": {"eV_against_the_top_on_the_structures_mesh": 0.0, "parting_C9–H11_Å": 1.53, "bonded": "C to 1 Al (×4); H to 1 Ru"}, "after": {"eV_against_the_top_on_the_structures_mesh": -0.6, "parting_C9–H11_Å": 2.48, "bonded": "C to 1 Al (×3); H to 1 Ru"}}, "at_the_top": {"bonds_to_the_slab_Å": {"C1–Al(s)": [2.17], "C5–Al(s)": [2.12], "C8–Al(s)": [2.27], "C9–Al(s)": [2.01], "H11–Ru(s)": [1.85]}, "own_bonds_Å": {"C1–C4": 1.42, "C4–C5": 1.45, "C4–C8": 1.48, "C8–C9": 1.45, "C8–C12": 1.54}, "bader_charge_e": -2.28, "bader_charges_e": {"C1": -0.47, "C4": -0.02, "C5": -0.53, "C8": -0.36, "C9": -0.67, "C12": 0.03}, "work_function_eV": {"clean": 3.36, "with_it": 3.6}, "d_band_centre_of_the_bonded_atoms_when_clean_eV": -1.24, "largest_move_of_a_slab_atom_Å": 0.22, "wavenumbers_cm-1": "841i 109 124 147 151 206 286 295 329 343 378 450 516 564 632 663 688 722 750 798 890 922 938 979 995 1012 1022 1112 1171 1250 1290 1310 1356 1412 1426 1439 1449 2900 2905 2961 2971 2996 3010 3037 3086", "structure_Å": "C1 0.00 0.00 2.30; H2 -0.74 0.71 2.69; H3 -0.22 -1.04 2.56; C4 1.36 0.41 2.30; C5 1.65 1.83 2.23; H6 2.66 2.10 2.57; H7 0.88 2.44 2.72; C8 2.43 -0.61 2.21; C9 3.75 -0.17 1.81; H10 4.60 -0.54 2.42; H11 4.24 -1.02 0.63; C12 2.33 -1.76 3.22; H13 1.38 -2.30 3.17; H14 3.13 -2.49 3.05; H15 2.44 -1.38 4.25; Al(s) -0.16 0.04 0.15; Al(s) 1.54 2.44 0.20; Al(s) 2.25 -1.51 0.14; Al(s) 3.98 0.95 0.15; Ru(s) 4.41 -1.19 -1.20"}}, "run_times": ["a search for a fragment's poses with the learned potential PET-MAD (99 atoms): 795 s on 16 vCPUs (AMD EPYC).", "a search for a step's saddles with the learned potential PET-MAD (99 atoms): 1,101 s on 16 vCPUs (AMD EPYC).", "rev-vdW-DF2 search for a saddle and its ends in our DFT code, with the learned potential PET-MAD choosing the steps (99 atoms): 849 s on 16 vCPUs (AMD EPYC).", "rev-vdW-DF2 relaxation of a slab in our DFT code (84 atoms): 28 s on 16 vCPUs (AMD EPYC).", "rev-vdW-DF2 single point on a slab in our DFT code, with a search for lower electronic states, 3 runs (84 to 99 atoms): 16 to 293 s each on 16 vCPUs (AMD EPYC).", "r²SCAN+rVV10 single point on a slab in our DFT code, with a search for lower electronic states, 2 runs (84 to 99 atoms): 105 to 232 s each on 16 vCPUs (AMD EPYC).", "optB88-vdW single point on a slab in our DFT code, with a search for lower electronic states, 2 runs (84 to 99 atoms): 30 to 77 s each on 16 vCPUs (AMD EPYC).", "RPBE single point on a slab in our DFT code, with a search for lower electronic states, 2 runs (84 to 99 atoms): 25 to 52 s each on 16 vCPUs (AMD EPYC).", "searches for saddles and their ends with a learned potential, and not DFT (99 atoms): 15 s on one shared H100.", "rev-vdW-DF2 force constants of an adsorbate by finite differences in our DFT code, 3 runs (99 atoms): 543 to 622 s each on 16 vCPUs (AMD EPYC)."]}